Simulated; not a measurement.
{"series": "Zr(cyclo[CCHCHCHCH])(Cp)* (Cp is cyclopentadienyl, C5H5), on the clean faces of conductors", "what_changes": "the face", "about": "These values are gathered from the members' own records, and the series may have further members that aren't given here. A pair of members is compared in the methods that have both. The methods disagree on it if two put it in opposite orders, each by more than any stated margin, and it's otherwise too close to tell if one is within that margin. Signs are counted likewise. A percentage is null where the mean size is within the margin. Agreement between methods doesn't show that they're right.", "quantities": [{"quantity": "the energy of Zr(solid) + 10 CH4(g) → Zr(cyclo[CCHCHCHCH])(Cp)* + 15.5 H2(g), in eV", "methods_and_checks": ["Plane-wave PAW DFT. rev-vdW-DF2 made the structures and vibrations, from starts that learned potentials proposed, and r²SCAN+rVV10, optB88-vdW and RPBE are single points on those structures. optB88-vdW is close kin to rev-vdW-DF2, so their agreement shows little, and RPBE has no dispersion, so it binds large fragments too weakly. A star marks what is adsorbed. Each fragment is alone in its cell on a clean face, where a film that grows is crowded and rough. Energies are electronic, with no zero-point energy unless they say so. Against 9 binding energies of H, O and small molecules on Ru, Rh and Ir, derived from measurements, the mean absolute error was 0.33 eV (29% of the mean size) in rev-vdW-DF2, 0.49 (43%) in r²SCAN+rVV10, 0.33 (29%) in optB88-vdW and 0.29 (25%) in RPBE. In rev-vdW-DF2, all of them were too strong. RPBE's error is mostly that of NH₃ and two alkanes, which it binds too weakly or not at all. In rev-vdW-DF2, 7 differences between them of over 0.2 eV (0.61 on average) were 25% off, and 100% had the right sign. So rev-vdW-DF2 missed our pass mark (0.2 eV and 25%, with differences under 50% off and 85% right in sign). Trends between faces are barely tested. No measured case had a halogen, a precursor or a large ligand, or was on Mo or a compound. In all 26 whole reactions that were checked against tabulated enthalpies (of metal halides, carbonyls and RuO₄), all four methods put the way from the gaseous precursor to the film too far uphill, by a mean 1.6 to 1.9 eV a molecule (47% to 57% of the mean size). Their spread doesn't show this error, and how it's shared among the steps is unknown."], "members": [{"member": "D0₂₃-ZrAl₃(110)", "note": "It has a ring that lies on the slab, and holds its Zr by only one carbon, so it's well on the way to splitting.", "rev-vdW-DF2": 8.7, "r²SCAN+rVV10": 9.92, "optB88-vdW": 8.61, "RPBE": 11.15}, {"member": "ZrSi₂(021)", "rev-vdW-DF2": 7.35, "r²SCAN+rVV10": 8.48, "optB88-vdW": 7.27, "RPBE": 10.12}], "agreement": {"margin": 0.05, "all methods but RPBE": {"on_each_member's_sign": {"agree": 2, "disagree": 0}, "on_each_pair's_order": {"agree": 1, "disagree": 0}}, "all methods": {"on_each_member's_sign": {"agree": 2, "disagree": 0}, "on_each_pair's_order": {"agree": 1, "disagree": 0}}, "r²SCAN+rVV10 against rev-vdW-DF2": {"on_each_member's_sign": {"agree": 2, "disagree": 0}, "on_each_pair's_order": {"agree": 1, "disagree": 0}, "mean_difference": 1.18, "mean_absolute_difference_as_percent_of_the_mean_size": 14.6, "mean_absolute_difference_in_changes_between_members_as_percent_of_their_mean_size": 6.7}, "optB88-vdW against rev-vdW-DF2": {"on_each_member's_sign": {"agree": 2, "disagree": 0}, "on_each_pair's_order": {"agree": 1, "disagree": 0}, "mean_difference": -0.085, "mean_absolute_difference_as_percent_of_the_mean_size": 1.1, "mean_absolute_difference_in_changes_between_members_as_percent_of_their_mean_size": 0.7}, "RPBE against rev-vdW-DF2": {"on_each_member's_sign": {"agree": 2, "disagree": 0}, "on_each_pair's_order": {"agree": 1, "disagree": 0}, "mean_difference": 2.61, "mean_absolute_difference_as_percent_of_the_mean_size": 32.5, "mean_absolute_difference_in_changes_between_members_as_percent_of_their_mean_size": 23.7}}}]}